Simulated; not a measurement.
{"formula": "NiPt", "space_group": "P-1", "property": "magnetic moments under pressure", "method": {"name": "r²SCAN, from cells of slightly less and more volume with the shape and atoms relaxed, at 0 K", "program": "dft", "known_error": "In our tests of r²SCAN on three strongly magnetic metals, the net moment's fall with pressure was within 12% of the measured one in two of them, but three times too small in YFe₂, and in 29 crystals whose d ln m/d ln V was 1 or more, another meta-GGA found no magnetic order in half, and typically differed by a factor of two in the rest."}, "notes": ["The values leave out spin–orbit coupling.", "The remaining notes are on the crystal's structure and ground state.", "r²SCAN can give a metal moments that are too large, or that the real one lacks, and can choose the wrong order."], "caution": "The crystal's structure or ground state is in some doubt; see the notes after the results.", "structure": {"cell": {"a": 4.564, "b": 5.328, "c": 7.037, "alpha": 68.3, "beta": 89.5, "gamma": 89.81}, "sites": [["Ni", "2i", 0.1644, 0.0896, 0.3297], ["Ni", "2i", 0.3331, 0.6626, 0.6675], ["Ni", "2i", 0.4992, 0.2539, 0.0025], ["Pt", "1a", 0, 0, 0], ["Pt", "1c", 0, 0.5, 0], ["Pt", "2i", 0.1753, 0.5822, 0.3307], ["Pt", "2i", 0.3384, 0.145, 0.6597]], "relaxed_in": "r²SCAN", "starting_structure": "a calculated one from the Alexandria database"}, "values": {"log_moment_slope_with_log_volume": 0.79, "hydrostatic_bulk_modulus_GPa": 219}, "ground_state": {"method": "r²SCAN", "program": "dft", "energy_above_hull_meV_per_atom": 43, "magnetic_order": "ferromagnetic"}, "notes_on_the_results": {"notes": ["With 2% less and more volume (steps of 0.02 in ln V), and the shape and atoms relaxed, in the same magnetic order, the pressure changes by +4.61 and −4.14 GPa, which is a bulk modulus of 219 GPa. Each 1% of volume changes a by 0.33%, b by 0.32% and c by 0.36%, and the angles too.", "The integral of the spin density's size, which is 0.73 μB per atom, changes by −1.69% when squeezed and by +1.46% when stretched, so d ln m/d ln V is 0.79. The net moment changes by −0.019 and +0.016 μB per formula unit.", "The remaining notes are on the crystal's structure and ground state.", "The crystal lies 43 meV per atom above another structure of this formula, one from the Materials Project in space group P4/mmm."]}, "run_times": {"this_property": ["r²SCAN relaxation in a fixed cell, 11 runs (12 atoms, 630 k-points, spin-polarised): from 3.1 min (2 steps) to 7.1 min (4 steps) on 16 vCPUs (Intel Xeon), summing to 52 min."]}}